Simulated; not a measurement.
{"formula": "(N2H5)2(C6O4Cl2)", "space_group": "P2_1/c", "property": "relaxed structure and formation energy", "method": {"name": "r²SCAN+rVV10", "program": "dft", "known_error": "On molecular and organic crystals with hydrogen in our tests, none with a Hubbard U, it put 14 formation energies 0.1 eV per atom below their measured enthalpies, and made volumes 5% too small, on average. Its competing phases and elements may have used any of our builds. Put on one zero, their energies agreed within 0.13 meV per atom in nine of ten, but about one magnetic run in fifty ended in another state."}, "notes": ["The hull is built from a list of measured and predicted phases of these elements, in the same method. Most of those were relaxed by a learned potential and then loosely by DFT, which in a few left the potential's cell as it was.", "The formation energy leaves out zero-point energy, which matters with so much hydrogen, and in our tests those of compounds rich in N–H bonds lay 0.06 to 0.19 eV per atom below their measured enthalpies.", "The cohesive energy is relative to free atoms, and not to free molecules.", "A label such as C1 counts that element's sites, in the structure's order.", "The formation energy is relative to graphite, H₂ molecules, O₂ molecules, N₂ molecules and Cl₂ molecules.", "Our list of phases has no other structure of this formula, so none was compared."], "caution": "Some of these results are doubtful; see the notes after them.", "values": {"formation_energy_eV_per_atom": -0.401, "energy_above_hull_meV_per_atom": 303, "cohesive_energy_eV_per_atom": 4.36, "band_gap_eV": 1.66, "gap_is_direct": true, "least_direct_gap_eV": 1.66, "density_g_per_cm3": 1.91, "volume_Å3_per_atom": 9.14, "magnetic_order": "none", "dimensions_of_bonding": 0, "is_polar": false, "nearest_neighbours_Å": {"H–N": 1.02, "C–O": 1.25, "C–C": 1.4, "C–Cl": 1.74}, "neighbours": {"C1": "2 C at 1.40 Å (123° apart) and 1 Cl at 1.74 Å", "C2 and C3": "1 O at 1.25 Å and 2 C at 1.40 to 1.54 Å", "H1": "1 N at 1.02 Å, facing 1 Cl at 2.39 Å (N–H···Cl 164°)", "H2": "1 N at 1.03 Å, facing 1 O at 1.82 Å (N–H···O 167°)", "H3": "1 N at 1.04 Å, facing 1 O at 1.75 Å (N–H···O 157°)", "H4": "1 N at 1.04 Å, facing 1 N at 1.89 Å (N–H···N 163°)", "H5": "1 N at 1.04 Å, facing 1 O at 2.02 Å (N–H···O 129°)", "O1 and O2": "1 C at 1.25 Å", "N1": "2 H at 1.02 and 1.03 Å (107° apart) and 1 N at 1.44 Å", "N2": "3 H at 1.04 Å and 1 N at 1.44 Å", "Cl": "1 C at 1.74 Å"}, "lowest_mixture_of_other_formulas": [{"formula": "NH4Cl", "space_group": "P-43m", "share_of_atoms": 0.462, "formation_energy_eV_per_atom": -0.706, "structure_is_from": "the Materials Project"}, {"formula": "C3H3O3N3", "space_group": "C2/c", "share_of_atoms": 0.308, "formation_energy_eV_per_atom": -0.711, "structure_is_from": "the Materials Project"}, {"formula": "CO2", "space_group": "Pa-3", "share_of_atoms": 0.115, "formation_energy_eV_per_atom": -1.384, "structure_is_from": "the Materials Project"}, {"formula": "C", "share_of_atoms": 0.115}], "energy_above_that_mixture_meV_per_atom": 303}, "measured": ["Measured at 198 K: a = 7.707 Å, b = 4.869 Å, c = 13.300 Å and β = 99.95° (Crystal Growth & Design, 2005; COD 4505184). The relaxed volume is 3.3% smaller. In the measured cell, the relaxed fractional coordinates put every atom but H within 0.07 Å of its measured place, and every H within 0.24 Å. A measured place of H is often rough, above all where it was found with X-rays, which hardly see H and put it too near the atom that it is bonded to.", "Measured: volume 9.45 Å³/atom (198 K, diffraction)."], "structure": {"cell": {"a": 7.656, "b": 4.839, "c": 13.053, "beta": 100.64}, "sites": [["C", "4e", 0.0236, 0.2159, 0.0771], ["C", "4e", 0.1396, 0.5764, 0.4442], ["C", "4e", 0.1633, 0.16, 0.0248], ["H", "4e", 0.2821, 0.222, 0.2706], ["H", "4e", 0.3301, 0.5626, 0.8388], ["H", "4e", 0.3895, 0.5889, 0.1009], ["H", "4e", 0.4315, 0.6228, 0.6803], ["H", "4e", 0.4611, 0.1675, 0.9214], ["O", "4e", 0.2712, 0.6273, 0.4037], ["O", "4e", 0.3089, 0.216, 0.5373], ["N", "4e", 0.381, 0.0824, 0.2946], ["N", "4e", 0.484, 0.7321, 0.1351], ["Cl", "4e", 0.0493, 0.0162, 0.6678]], "relaxed_in": "r²SCAN+rVV10", "before_relaxation": {"source": "a measured one from the Crystallography Open Database", "space_group": "P2_1/c", "cell": {"a": 7.707, "b": 4.869, "c": 13.3, "beta": 99.95}, "sites": [["C", "4e", 0.0245, 0.2123, 0.0762], ["C", "4e", 0.1374, 0.5736, 0.4431], ["C", "4e", 0.1622, 0.1577, 0.0236], ["H", "4e", 0.3, 0.2, 0.2741], ["H", "4e", 0.337, 0.546, 0.8318], ["H", "4e", 0.408, 0.604, 0.1036], ["H", "4e", 0.444, 0.655, 0.6707], ["H", "4e", 0.463, 0.196, 0.9204], ["O", "4e", 0.2657, 0.6218, 0.4011], ["O", "4e", 0.3079, 0.2211, 0.5359], ["N", "4e", 0.3823, 0.0757, 0.2939], ["N", "4e", 0.4883, 0.7215, 0.1335], ["Cl", "4e", 0.0512, 0.0254, 0.6665]]}}, "notes_on_the_results": {"notes": ["DFT reaches this structure both by itself and after a learned potential has taken the relaxation's first steps. No distortion of lower symmetry was looked for, except any that an order of spins or orbitals brings, so the crystal may be unstable against one.", "The strongest bonds, judged by their lengths, form separate C₆O₄Cl₂ and N₂H₅ groups, and the shortest contact between those is H–O at 1.75 Å. Between atoms other than H it is O–N at 2.74 Å.", "The relaxed crystal is itself among the listed phases, and the Materials Project or the COD lists a sample in its space group.", "No moments survive from a start with parallel spins.", "The band gap is direct, at a point near k = (0.01, 0.47, 0.1). The valence bands are as high at the zone-boundary point k = (0, 0.5, 0.5), to within 0.01 eV. Here k is in the reciprocal axes of the conventional cell.", "In our tests on crystals of molecules, so narrow a gap in r²SCAN+rVV10 was typically 25 to 40% narrower than HSE06's, which may itself be too narrow."]}, "run_times": {"relaxation_and_ground_state": ["The learned potential PET-MAD, first guess at the structure, which DFT may not use (52 atoms): 18 s on 4 vCPUs (Intel Xeon).", "r²SCAN+rVV10 single point, 2 runs (52 atoms, 18 k-points, spin-polarised): 9 to 11 s each on 16 vCPUs (AMD EPYC).", "r²SCAN+rVV10 relaxation, 4 runs (52 atoms): from 12 s (18 k-points, 5 steps) to 24 s (18 k-points, 12 steps) on 16 vCPUs (AMD EPYC), summing to 66 s.", "r²SCAN+rVV10 single point with band energies, 3 runs (52 atoms, 24 k-points): from 5 s (bands at 8 k-points) to 22 s (bands at 72 k-points) on 16 vCPUs, summing to 41 s.", "Together these used 35 vCPU-minutes."]}}